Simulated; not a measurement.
{"formula": "Zr5CoBi3", "space_group": "P6_3/mcm", "property": "magnetic moments under pressure", "method": {"name": "r²SCAN, from cells of slightly less and more volume with the shape and atoms relaxed, at 0 K", "program": "dft", "known_error": "In our tests of r²SCAN on three strongly magnetic metals, the net moment's fall with pressure was within 12% of the measured one in two of them, but three times too small in YFe₂, and in 29 crystals whose d ln m/d ln V was 1 or more, another meta-GGA found no magnetic order in half, and typically differed by a factor of two in the rest."}, "notes": ["The values leave out spin–orbit coupling.", "The remaining notes are on the crystal's structure and ground state.", "r²SCAN can give a metal moments that are too large, or that the real one lacks, and can choose the wrong order."], "caution": "The crystal's structure or ground state is in some doubt; see the notes after the results.", "values": {"log_moment_slope_with_log_volume": 0.84, "hydrostatic_bulk_modulus_GPa": 105}, "structure": {"cell": {"a": 8.796, "c": 5.89}, "sites": [["Zr", "4d", "1/3", "2/3", 0], ["Zr", "6g", 0.2442, 0, 0.25], ["Co", "2b", 0, 0, 0], ["Bi", "6g", 0.6074, 0, 0.25]], "relaxed_in": "r²SCAN", "starting_structure": "a guess, made by putting other elements into another crystal's structure, and relaxing or resizing it with learned potentials"}, "ground_state": {"method": "r²SCAN", "program": "dft", "energy_above_hull_meV_per_atom": 0, "magnetic_order": "antiferromagnetic", "kind_of_order_is_decided_in_this_method": false}, "notes_on_the_results": {"notes": ["With 2% less and more volume (steps of 0.02 in ln V), and the shape and atoms relaxed, in the same magnetic order, the pressure changes by +2.20 and −2.00 GPa, which is a bulk modulus of 105 GPa. Each 1% of volume changes a by 0.33% and c by 0.34%.", "The integral of the spin density's size, which is 0.22 μB per atom, changes by −1.92% when squeezed and by +1.43% when stretched, so d ln m/d ln V is 0.84.", "The remaining notes are on the crystal's structure and ground state.", "The magnetic order is undecided, since the lowest states are too close to rank with confidence."]}, "run_times": {"this_property": ["r²SCAN relaxation in a fixed cell, 6 runs (36 atoms, 126 k-points, spin-polarised): from 91 s (3 steps) to 5.3 min (2 steps) on 16 vCPUs, summing to 22 min."]}}